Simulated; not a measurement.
{"subject": "A step of wet etching: the Si–Ge bond of SiH₂(OH)–Ge(SiH₃)₃, attacked in water by HF, with 3 further water molecules", "context": "The cluster is a free molecule that stands for one site of SiGe, with no lattice to hold it. The etchant is met in dilute HF. Clusters and etchants are crossed systematically, so this needn't be a workable etch, and one step's rate isn't a film's etch rate.", "cluster_smiles": "O[SiH2:1][Ge:2]([SiH3])([SiH3])[SiH3]", "etchant_smiles": "[FH:3]", "numbered_atoms": "1 is the centre, 2 leaves it, and 3 or an atom like it attacks. Protons on N, O, S and halogens are free to move, so the names are of the starting forms.", "total_charge": 0, "method": {"search": "A learned potential (OrbMol-v2), with a correction for the solvent that we fitted to DFT, searched at random for the complexes, intermediates and saddles, with protons passing directly or by way of the other molecules. It kept only paths on which the named etchant breaks the named bond, though a water may bind the centre too, and which leave the cluster's other bonds whole. So an attack by another of the molecules, on another bond or on a capping group may be faster. Most of that search ran on a quicker network that we taught to copy the potential, which then refined the lowest. All structures are closed shells, so no path by way of radicals, or of the solid's own electrons and holes, was searched.", "structures_and_vibrations": "B3LYP-D4 in PySCF, in a C-PCM continuum of water with SMD's radii (but at least 2 Å for metals), then converged the lowest candidates, followed each saddle downhill to both its ends by relaxations in short steps, and gave the vibrations, by differences of its forces. Its basis is def2-SVP on H to F, and def2-TZVP on heavier atoms without the main groups' f functions, with diffuse functions on N, chalcogens and halogens. Every structure, vibration and energy here is from DFT or beyond. ", "energies": "Final energies are single points by PySCF, in the def2-TZVPD basis with density fitting, in SMD's continuum of water at 25 °C, with SMD18's radii for Br and I and at least 2 Å for each metal. Elements past Kr have def2's scalar-relativistic core potentials, and there is no other relativity, no spin–orbit coupling and no counterpoise correction. The second continuum is C-PCM, with 1.2 times the van der Waals radii (1.32 Å for H, and at least 2.4 Å for metals) and no surface tensions. The values in a vacuum are on the same structures. There most ions with two or more negative charges don't bind their last electrons, which only the basis holds in. CCSD(T) is a composite estimate of its basis limit in a vacuum, with ωB97M-V's solvation energy added: Hartree–Fock in quadruple zeta, MP2's correlation extrapolated from triple and quadruple zeta (both by PySCF), and Psi4's DLPNO-CCSD(T) less its local MP2 in triple zeta, with its normal cut-offs, but for a tight one on pairs and looser ones on triples. The bases are jun-cc-pV(n+d)Z for H, B to F and Al to Cl, cc-pwCVnZ for the d block, and aug-cc-pwCVnZ less its highest diffuse shell for the heavier p block, with core potentials from Cu on. The d block's outer cores and the heavier p block's d shells are correlated, and other cores are frozen. On 14 small reactions of ours, the local approximation was 0.014 eV (0.6% of their mean size) from canonical CCSD(T) on average, and at most 0.04 eV (3%), and bound every complex a little too weakly.", "charges_and_bond_orders": "Charges, Wiberg's bond orders (both in intrinsic atomic orbitals) and frontier levels are ωB97M-V's in SMD. Atoms are numbered by their lines in that point's own structure, and angles are in degrees.", "free_energies": "A free energy adds to each method's energy the zero-point and thermal terms of a rigid rotor and harmonic oscillator, with Grimme's free-rotor entropy for soft modes, at 1 mol/L. Each state is the lowest arrangement that was found for it, with no symmetry number or entropy of conformers, so values are for one bond. Changes of conformer and of hydrogen bonds, the moves of protons away from an intermediate's centre or within the reactants' and products' complexes, and a metal's uptake of water are all taken to be fast.", "barriers_and_rates": "The barrier is the largest rise in free energy along the path, from the separate reactants, their complex, or any intermediate that is reached before that rise's top. B3LYP-D4, with estimated thermal terms, judges which minima off the path are so reached. But where such a minimum seemed deep enough to raise the barrier, and its way in lay within about 30 kJ/mol of that top, ωB97M-V at 25 °C settles it for all methods. Every method's barrier is along the path that is lowest by ωB97M-V, which needn't be its own lowest. Rates are Eyring's, with no tunnelling or recrossing. The continuum is that of pure water at 25 °C at every temperature, which is a rough stand-in for a hot or concentrated bath, and its own entropy is counted in the energy. Bringing molecules together costs a gas's entropy here, so a barrier from the separate reactants probably grows too fast with temperature, by roughly 15 kJ/mol in 100 K, and these rates give no reliable activation energy."}, "known_errors": "These calculations missed their check against measurements, in every method. On 31 measured rates of molecules in water, ωB97M-V's barriers are 13 kJ/mol (17%) off on average, which is over a hundredfold in rate. It orders 49 of 53 clearly different pairs of molecules' rates rightly, but its differences are about as far off as the measured ones are large. Against 19 etch rates of Si, Ge and their compounds, each taken as one site's barrier, it's 27 kJ/mol (30%) off, and orders only 16 of 21 clear pairs rightly, so it doesn't predict selectivities. Its 22 activation energies are 30 kJ/mol (51%) too low on average. No molecule tested an oxidation, fluoride's attack on Si, or any bond of Si or Ge but Si–O, and nothing tested HfO₂, ZrO₂, a low-k film or any III–V compound but AlN. For bonds of Ge, ωB97M-V rightly makes SiGe slower than Si in TMAH, but with a barrier 40 kJ/mol (46%) too high. That of Ge in H₂O₂ is 57 (83%) too high, which wrongly makes it slower than Si there, though it really etches far faster. In our own tests, three new searches in place of the one, with an earlier and less thorough way of following them up, moved 102 barriers by 4 kJ/mol (6%) on average, 13 of them by over 10, and by at most 26. Converging and vibrating the structures again in a triple-zeta basis on every atom moved 21 smaller cases' barriers by 1.2 kJ/mol (1.4%) on average, and by at most 4. The forces leave out the grid's response. Adding it, on a finer grid, moved 34 structures' free energies by 0.3 kJ/mol on average (0.4% of a typical barrier), and by at most 3.", "separate_reactants": {"about": "The zero of every level is the cluster alone at 1 mol/L, and the etchant together with its waters at 1 mol/L, each in the continuum.", "cluster": {"centre": "Si2", "centre's_charge": 0.94, "centre's_neighbours": [{"atoms": "Si2–Ge3", "group": "Ge(Si)(Si)(Si), which leaves", "length_ang": 2.392, "bond_order": 0.93, "charge": -0.36}, {"atoms": "Si2–O1", "group": "OH", "length_ang": 1.667, "bond_order": 0.75, "charge": -0.91, "hydrogen_bonds_accepted": 0, "angle_from_the_leaving_atom": 112}, {"atoms": "Si2–H8", "group": "H", "length_ang": 1.482, "bond_order": 0.93, "charge": -0.15, "angle_from_the_leaving_atom": 111}, {"atoms": "Si2–H9", "group": "H", "length_ang": 1.488, "bond_order": 0.9, "charge": -0.17, "angle_from_the_leaving_atom": 110}], "highest_filled_eV": -9.314, "lowest_empty_eV": 0.685, "imaginary_modes_counted_as_real_per_cm": ["53i"]}, "etchant_with_its_waters": {"molecules": "HF + 3 H₂O", "highest_filled_eV": -11.694}}, "mechanism": "associative: the centre takes a new group, and the bond breaks afterwards", "lowest_path_found": [{"point": "the reactants' complex", "molecules": "GeSi₄H₁₂O + HF + 3 H₂O", "free_energy_at_25_C_kJ_per_mol": {"ωB97M-V": 20.7, "PBE0-D3(BJ)": 14.6, "r²SCAN-D4": 16.5, "LC-ωPBE-D3(BJ)": 18.5, "ωB97M-V in C-PCM": 24.2}, "energy_without_thermal_terms_by_ωB97M-V_kJ_per_mol": -35.7, "centre": "Si2", "centre's_charge": 0.93, "centre's_neighbours": [{"atoms": "Si2–Ge3", "group": "Ge(Si)(Si)(Si), which leaves", "length_ang": 2.394, "bond_order": 0.93, "charge": -0.36}, {"atoms": "Si2–O1", "group": "OH", "length_ang": 1.663, "bond_order": 0.76, "charge": -0.9, "hydrogen_bonds_accepted": 1, "angle_from_the_leaving_atom": 111}, {"atoms": "Si2–H12", "group": "H", "length_ang": 1.484, "bond_order": 0.93, "charge": -0.15, "angle_from_the_leaving_atom": 111}, {"atoms": "Si2–H13", "group": "H", "length_ang": 1.488, "bond_order": 0.91, "charge": -0.16, "angle_from_the_leaving_atom": 110}]}, {"point": "saddle 1", "what": "Between the two ends of its descents, Si2–F7 forms, H23 moves from F7 to O8 and H24 moves from O8 to O9.", "unstable_mode_per_cm": "502i", "that_mode_mostly_changes": ["O9–H24", "O8–H24"], "free_energy_at_25_C_kJ_per_mol": {"ωB97M-V": 53.2, "PBE0-D3(BJ)": 54.2, "r²SCAN-D4": 48.0, "LC-ωPBE-D3(BJ)": 53.0, "ωB97M-V in C-PCM": 66.2}, "energy_without_thermal_terms_by_ωB97M-V_kJ_per_mol": -10.7, "centre": "Si2", "centre's_charge": 0.97, "centre's_neighbours": [{"atoms": "Si2–Ge3", "group": "Ge(Si)(Si)(Si), which leaves", "length_ang": 2.419, "bond_order": 0.89, "charge": -0.34}, {"atoms": "Si2–O1", "group": "OH", "length_ang": 1.779, "bond_order": 0.55, "charge": -0.91, "hydrogen_bonds_accepted": 1, "angle_from_the_leaving_atom": 96}, {"atoms": "Si2–F7", "group": "F", "length_ang": 1.926, "bond_order": 0.32, "charge": -0.64, "hydrogen_bonds_accepted": 1, "angle_from_the_leaving_atom": 86}, {"atoms": "Si2–H12", "group": "H", "length_ang": 1.481, "bond_order": 0.9, "charge": -0.19, "angle_from_the_leaving_atom": 126}, {"atoms": "Si2–H13", "group": "H", "length_ang": 1.485, "bond_order": 0.9, "charge": -0.18, "angle_from_the_leaving_atom": 114}], "other_changing_bonds": [{"atoms": "F7–H23", "length_ang": 1.522, "bond_order": 0.15}, {"atoms": "O8–H24", "length_ang": 1.191, "bond_order": 0.44}, {"atoms": "O9–H24", "length_ang": 1.23, "bond_order": 0.4}]}, {"point": "intermediate 1", "what": "an adduct", "molecules": "GeSi₄H₁₂OF⁻ + H₃O⁺ + 2 H₂O", "free_energy_at_25_C_kJ_per_mol": {"ωB97M-V": 45.0, "PBE0-D3(BJ)": 43.0, "r²SCAN-D4": 38.0, "LC-ωPBE-D3(BJ)": 54.5, "ωB97M-V in C-PCM": 56.3}, "energy_without_thermal_terms_by_ωB97M-V_kJ_per_mol": -19.4, "centre": "Si2", "centre's_charge": 1.16, "centre's_neighbours": [{"atoms": "Si2–Ge3", "group": "Ge(Si)(Si)(Si), which leaves", "length_ang": 2.593, "bond_order": 0.65, "charge": -0.43}, {"atoms": "Si2–O1", "group": "OH", "length_ang": 1.712, "bond_order": 0.65, "charge": -0.84, "hydrogen_bonds_accepted": 1, "angle_from_the_leaving_atom": 92}, {"atoms": "Si2–F7", "group": "F", "length_ang": 1.753, "bond_order": 0.42, "charge": -0.64, "hydrogen_bonds_accepted": 1, "angle_from_the_leaving_atom": 178}, {"atoms": "Si2–H12", "group": "H", "length_ang": 1.483, "bond_order": 0.87, "charge": -0.2, "angle_from_the_leaving_atom": 91}, {"atoms": "Si2–H13", "group": "H", "length_ang": 1.485, "bond_order": 0.86, "charge": -0.21, "angle_from_the_leaving_atom": 87}]}, {"point": "saddle 2", "what": "Between the two ends of its descents, Si2–Ge3 breaks.", "unstable_mode_per_cm": "28i", "that_mode_mostly_changes": ["Si2–Ge3"], "free_energy_at_25_C_kJ_per_mol": {"ωB97M-V": 39.9, "PBE0-D3(BJ)": 45.8, "r²SCAN-D4": 40.9, "LC-ωPBE-D3(BJ)": 65.5, "ωB97M-V in C-PCM": 53.2}, "energy_without_thermal_terms_by_ωB97M-V_kJ_per_mol": -19.2, "note": "By ωB97M-V, with the thermal terms, it lies under a neighbouring minimum, and so is no barrier from that side.", "centre": "Si2", "centre's_charge": 1.42, "centre's_neighbours": [{"atoms": "Si2–Ge3", "group": "Ge(Si)(Si)(Si), which leaves", "length_ang": 3.5, "bond_order": 0.09, "charge": -0.61}, {"atoms": "Si2–O1", "group": "OH", "length_ang": 1.66, "bond_order": 0.71, "charge": -0.87, "hydrogen_bonds_accepted": 1, "angle_from_the_leaving_atom": 71}, {"atoms": "Si2–F7", "group": "F", "length_ang": 1.631, "bond_order": 0.61, "charge": -0.58, "hydrogen_bonds_accepted": 1, "angle_from_the_leaving_atom": 170}, {"atoms": "Si2–H12", "group": "H", "length_ang": 1.471, "bond_order": 0.89, "charge": -0.18, "angle_from_the_leaving_atom": 83}, {"atoms": "Si2–H13", "group": "H", "length_ang": 1.471, "bond_order": 0.87, "charge": -0.19, "angle_from_the_leaving_atom": 72}]}, {"point": "intermediate 2", "what": "an intermediate with the bond broken and a new group on the centre", "molecules": "GeSi₃H₉⁻ + SiH₃OF + H₃O⁺ + 2 H₂O", "free_energy_at_25_C_kJ_per_mol": {"ωB97M-V": 27.9, "PBE0-D3(BJ)": 30.0, "r²SCAN-D4": 22.6, "LC-ωPBE-D3(BJ)": 49.2, "ωB97M-V in C-PCM": 42.2}, "energy_without_thermal_terms_by_ωB97M-V_kJ_per_mol": -31.6, "centre": "Si2", "centre's_charge": 1.43, "centre's_neighbours": [{"atoms": "Si2–Ge3", "group": "Ge(Si)(Si)(Si), which leaves", "length_ang": 4.102, "bond_order": 0, "charge": -0.64}, {"atoms": "Si2–O1", "group": "OH", "length_ang": 1.637, "bond_order": 0.79, "charge": -0.88, "hydrogen_bonds_accepted": 1, "angle_from_the_leaving_atom": 53}, {"atoms": "Si2–F7", "group": "F", "length_ang": 1.635, "bond_order": 0.59, "charge": -0.58, "hydrogen_bonds_accepted": 1, "angle_from_the_leaving_atom": 91}, {"atoms": "Si2–H12", "group": "H", "length_ang": 1.47, "bond_order": 0.9, "charge": -0.17, "angle_from_the_leaving_atom": 158}, {"atoms": "Si2–H13", "group": "H", "length_ang": 1.472, "bond_order": 0.89, "charge": -0.19, "angle_from_the_leaving_atom": 71}], "imaginary_modes_counted_as_real_per_cm": ["21i"]}, {"point": "saddle 3", "what": "Between the two ends of its descents, H28 moves from O10 to Ge3.", "unstable_mode_per_cm": "1115i", "that_mode_mostly_changes": ["O10–H28", "Ge3–H28"], "free_energy_at_25_C_kJ_per_mol": {"ωB97M-V": 28.3, "PBE0-D3(BJ)": 31.8, "r²SCAN-D4": 19.9, "LC-ωPBE-D3(BJ)": 45.8, "ωB97M-V in C-PCM": 34.4}, "energy_without_thermal_terms_by_ωB97M-V_kJ_per_mol": -21.9, "centre": "Si2", "centre's_charge": 1.45, "centre's_neighbours": [{"atoms": "Si2–Ge3", "group": "Ge(Si)(Si)(Si), which leaves", "length_ang": 4.613, "bond_order": 0, "charge": -0.47}, {"atoms": "Si2–O1", "group": "OH", "length_ang": 1.63, "bond_order": 0.8, "charge": -0.9, "hydrogen_bonds_accepted": 1, "angle_from_the_leaving_atom": 64}, {"atoms": "Si2–F7", "group": "F", "length_ang": 1.628, "bond_order": 0.61, "charge": -0.59, "hydrogen_bonds_accepted": 0, "angle_from_the_leaving_atom": 143}, {"atoms": "Si2–H12", "group": "H", "length_ang": 1.473, "bond_order": 0.87, "charge": -0.21, "angle_from_the_leaving_atom": 55}, {"atoms": "Si2–H13", "group": "H", "length_ang": 1.471, "bond_order": 0.89, "charge": -0.18, "angle_from_the_leaving_atom": 110}], "other_changing_bonds": [{"atoms": "Ge3–H28", "length_ang": 1.877, "bond_order": 0.5}, {"atoms": "O10–H28", "length_ang": 1.233, "bond_order": 0.41}]}, {"point": "the products' complex", "molecules": "GeSi₃H₁₀ + SiH₃OF + 3 H₂O", "free_energy_at_25_C_kJ_per_mol": {"ωB97M-V": -72.7, "PBE0-D3(BJ)": -51.9, "r²SCAN-D4": -65.2, "LC-ωPBE-D3(BJ)": -61.0, "ωB97M-V in C-PCM": -69.8}, "energy_without_thermal_terms_by_ωB97M-V_kJ_per_mol": -123.9, "centre": "Si2", "centre's_charge": 1.43, "centre's_neighbours": [{"atoms": "Si2–Ge3", "group": "GeH(Si)(Si)(Si), which leaves", "length_ang": 4.503, "bond_order": 0, "charge": -0.13}, {"atoms": "Si2–O1", "group": "OH", "length_ang": 1.623, "bond_order": 0.82, "charge": -0.9, "hydrogen_bonds_accepted": 1}, {"atoms": "Si2–F7", "group": "F", "length_ang": 1.629, "bond_order": 0.6, "charge": -0.59, "hydrogen_bonds_accepted": 0}, {"atoms": "Si2–H12", "group": "H", "length_ang": 1.476, "bond_order": 0.88, "charge": -0.19}, {"atoms": "Si2–H13", "group": "H", "length_ang": 1.472, "bond_order": 0.89, "charge": -0.18}], "imaginary_modes_counted_as_real_per_cm": ["14i"]}], "barrier": {"at_25_C_kJ_per_mol": {"ωB97M-V": 53.2, "PBE0-D3(BJ)": 54.2, "r²SCAN-D4": 48.0, "LC-ωPBE-D3(BJ)": 65.5, "ωB97M-V in C-PCM": 66.2}, "range_over_the_methods_kJ_per_mol": 18.2, "that_range_as_percent_of_ωB97M-V's_barrier": 34, "by_ωB97M-V_it_runs": "from the separate reactants to saddle 1", "its_parts_by_ωB97M-V_kJ_per_mol": {"energy_in_a_vacuum": 6.9, "the_continuum": -17.6, "zero_point_energy": 6.5, "thermal_enthalpy": -3.6, "minus_T_times_entropy": 61.0}, "the_same_rise_by_the_structures'_B3LYP-D4_kJ_per_mol": 66.8}, "rates": [{"celsius": 25, "barrier_by_ωB97M-V_kJ_per_mol": 53.2, "log10_of_the_rate_per_second_with_1_mol_per_L_of_etchant": {"ωB97M-V": 3.5, "PBE0-D3(BJ)": 3.3, "r²SCAN-D4": 4.4, "LC-ωPBE-D3(BJ)": 1.3, "ωB97M-V in C-PCM": 1.2}, "log10_of_the_dilute_rate_constant_from_the_separate_reactants_by_ωB97M-V_L_per_mol_s": 3.5}, {"celsius": 80, "barrier_by_ωB97M-V_kJ_per_mol": 64.2, "log10_of_the_rate_per_second_with_1_mol_per_L_of_etchant": {"ωB97M-V": 3.4, "PBE0-D3(BJ)": 3.2, "r²SCAN-D4": 4.1, "LC-ωPBE-D3(BJ)": 1.7, "ωB97M-V in C-PCM": 1.4}}], "another_path": {"mechanism": "associative: the centre takes a new group, and the bond breaks afterwards", "points": ["the reactants' complex", {"point": "saddle 4", "what": "Between the two ends of its descents, Si2–F7 forms, H23 moves from F7 to O8, H24 moves from O8 to O10 and H28 moves from O10 to O1.", "unstable_mode_per_cm": "395i", "that_mode_mostly_changes": ["O10–H24", "O8–H24"], "free_energy_at_25_C_kJ_per_mol": {"ωB97M-V": 58.3, "PBE0-D3(BJ)": 57.5, "r²SCAN-D4": 49.5, "LC-ωPBE-D3(BJ)": 60.3, "ωB97M-V in C-PCM": 71.0}, "energy_without_thermal_terms_by_ωB97M-V_kJ_per_mol": 2.4, "centre": "Si2", "centre's_charge": 1.02, "centre's_neighbours": [{"atoms": "Si2–Ge3", "group": "Ge(Si)(Si)(Si), which leaves", "length_ang": 2.411, "bond_order": 0.87, "charge": -0.35}, {"atoms": "Si2–O1", "group": "OH", "length_ang": 1.707, "bond_order": 0.68, "charge": -0.87, "hydrogen_bonds_accepted": 1, "angle_from_the_leaving_atom": 119}, {"atoms": "Si2–F7", "group": "F", "length_ang": 1.885, "bond_order": 0.31, "charge": -0.64, "hydrogen_bonds_accepted": 1, "angle_from_the_leaving_atom": 88}, {"atoms": "Si2–H12", "group": "H", "length_ang": 1.492, "bond_order": 0.88, "charge": -0.2, "angle_from_the_leaving_atom": 120}, {"atoms": "Si2–H13", "group": "H", "length_ang": 1.539, "bond_order": 0.8, "charge": -0.28, "angle_from_the_leaving_atom": 93}], "other_changing_bonds": [{"atoms": "O1–H28", "length_ang": 1.574, "bond_order": 0.16}, {"atoms": "F7–H23", "length_ang": 1.504, "bond_order": 0.16}, {"atoms": "O8–H24", "length_ang": 1.161, "bond_order": 0.46}, {"atoms": "O10–H24", "length_ang": 1.262, "bond_order": 0.37}]}, {"point": "intermediate 3", "what": "an adduct", "molecules": "GeSi₄H₁₃OF + 3 H₂O", "free_energy_at_25_C_kJ_per_mol": {"ωB97M-V": 13.6, "PBE0-D3(BJ)": 21.6, "r²SCAN-D4": 21.7, "LC-ωPBE-D3(BJ)": 19.1, "ωB97M-V in C-PCM": 17.5}, "energy_without_thermal_terms_by_ωB97M-V_kJ_per_mol": -50.0, "centre": "Si2", "centre's_charge": 0.98, "centre's_neighbours": [{"atoms": "Si2–Ge3", "group": "Ge(Si)(Si)(Si), which leaves", "length_ang": 2.399, "bond_order": 0.93, "charge": -0.33}, {"atoms": "Si2–O1", "group": "OH₂", "length_ang": 2.132, "bond_order": 0.29, "charge": -0.74, "hydrogen_bonds_accepted": 0, "angle_from_the_leaving_atom": 91}, {"atoms": "Si2–F7", "group": "F", "length_ang": 1.709, "bond_order": 0.48, "charge": -0.65, "hydrogen_bonds_accepted": 0, "angle_from_the_leaving_atom": 96}, {"atoms": "Si2–H12", "group": "H", "length_ang": 1.479, "bond_order": 0.91, "charge": -0.17, "angle_from_the_leaving_atom": 120}, {"atoms": "Si2–H13", "group": "H", "length_ang": 1.479, "bond_order": 0.91, "charge": -0.18, "angle_from_the_leaving_atom": 118}]}, {"point": "saddle 5", "what": "Between the two ends of its descents, H29 moves from O1 to O10.", "unstable_mode_per_cm": "438i", "that_mode_mostly_changes": ["O1–H29", "O10–H29"], "free_energy_at_25_C_kJ_per_mol": {"ωB97M-V": 41.7, "PBE0-D3(BJ)": 39.3, "r²SCAN-D4": 33.4, "LC-ωPBE-D3(BJ)": 50.8, "ωB97M-V in C-PCM": 50.7}, "energy_without_thermal_terms_by_ωB97M-V_kJ_per_mol": -13.9, "note": "By ωB97M-V, with the thermal terms, it lies under a neighbouring minimum, and so is no barrier from that side.", "centre": "Si2", "centre's_charge": 1.18, "centre's_neighbours": [{"atoms": "Si2–Ge3", "group": "Ge(Si)(Si)(Si), which leaves", "length_ang": 2.597, "bond_order": 0.65, "charge": -0.43}, {"atoms": "Si2–O1", "group": "OH", "length_ang": 1.717, "bond_order": 0.62, "charge": -0.78, "hydrogen_bonds_accepted": 1, "angle_from_the_leaving_atom": 91}, {"atoms": "Si2–F7", "group": "F", "length_ang": 1.719, "bond_order": 0.45, "charge": -0.67, "hydrogen_bonds_accepted": 0, "angle_from_the_leaving_atom": 179}, {"atoms": "Si2–H12", "group": "H", "length_ang": 1.485, "bond_order": 0.86, "charge": -0.21, "angle_from_the_leaving_atom": 88}, {"atoms": "Si2–H13", "group": "H", "length_ang": 1.485, "bond_order": 0.86, "charge": -0.21, "angle_from_the_leaving_atom": 87}], "other_changing_bonds": [{"atoms": "O1–H29", "length_ang": 1.228, "bond_order": 0.39}, {"atoms": "O10–H29", "length_ang": 1.185, "bond_order": 0.44}]}, "intermediate 1", "saddle 2", "intermediate 2", "saddle 3", "the products' complex"], "barrier_at_25_C_kJ_per_mol": {"ωB97M-V": 58.3, "PBE0-D3(BJ)": 57.5, "r²SCAN-D4": 49.5, "LC-ωPBE-D3(BJ)": 65.5, "ωB97M-V in C-PCM": 71.0}}, "net_reaction": {"about": "That bond's reaction with the neutral reagent, between separate molecules in the continuum with no explicit water, each at 1 mol/L but for water, which is pure. Against eight measured equilibria, ωB97M-V's net reactions are 28 kJ/mol (109%) too favourable for the four in which HF replaces a borate's OH, and 6 (47%) off on average for the rest. Against the NBS tables (Wagman et al., J. Phys. Chem. Ref. Data 11, Suppl. 2, 1982), ωB97M-V in SMD hydrates a lone HF 14 kJ/mol (43%) too weakly, and a water 4 kJ/mol (16%) too strongly, which by itself makes the side with HF too high.", "smiles": "F + O[SiH2][Ge]([SiH3])([SiH3])[SiH3] >> O[SiH2]F + [SiH3][GeH]([SiH3])[SiH3]", "free_energy_at_25_C_kJ_per_mol": {"ωB97M-V": -123.7, "PBE0-D3(BJ)": -103.9, "r²SCAN-D4": -120.3, "LC-ωPBE-D3(BJ)": -110.8, "CCSD(T)": -119.4, "ωB97M-V in C-PCM": -125.2}, "energy_without_thermal_terms_by_ωB97M-V_kJ_per_mol": -112.8}, "other_saddles_or_held_points": {"about": "These are the structures' own B3LYP-D4 energies, with no thermal terms, above the reactants' complex. None is on the paths above.", "list": [{"between": ["intermediate 3", "intermediate 2"], "is_a_saddle": true, "energy_kJ_per_mol": 53.8, "changing_bonds_ang": ["O–H 1.45", "Si–Ge 2.99", "O–H 1.05"]}]}, "starts_in_the_search": 9770, "doubts": ["Some of these results are doubtful; see the notes after them."], "series": ["SiH₂(OH) bound to a larger piece of Si or SiGe, in which what changes is the group that leaves", "SiH₂(OH)–Ge(SiH₃)₃ with each etchant"], "structures_ang": {"the separate cluster": ["O 2.406 -1.253 -1.678", "Si 2.153 0.007 -0.616", "Ge -0.128 0.139 0.089", "Si -1.524 0.631 -1.789", "Si -0.368 1.852 1.740", "Si -0.785 -1.957 1.033", "H 2.176 -2.151 -1.392", "H 2.548 1.218 -1.373", "H 3.037 -0.130 0.574", "H -1.398 -0.433 -2.819", "H -2.948 0.719 -1.373", "H -1.128 1.928 -2.399", "H 0.483 1.553 2.922", "H -1.783 1.941 2.185", "H 0.037 3.171 1.186", "H -0.593 -3.051 0.045", "H 0.032 -2.262 2.237", "H -2.217 -1.924 1.429"], "the reactants' complex": ["O -1.305 1.455 -0.999", "Si -2.162 0.062 -0.701", "Ge -0.876 -1.451 0.636", "Si -1.571 -3.706 0.252", "Si -1.123 -0.938 2.958", "Si 1.424 -1.212 0.026", "F 2.361 3.362 0.249", "O 0.677 1.389 -2.903", "O 2.935 2.157 -1.744", "O -0.161 2.705 1.046", "H -0.883 1.926 -0.221", "H -2.440 -0.528 -2.034", "H -3.456 0.371 -0.036", "H -0.783 -4.641 1.096", "H -1.371 -4.072 -1.175", "H -3.011 -3.872 0.584", "H -2.545 -1.068 3.370", "H -0.303 -1.855 3.792", "H -0.683 0.458 3.227", "H 1.924 0.130 0.418", "H 2.253 -2.241 0.708", "H 1.592 -1.371 -1.442", "H 0.764 2.929 0.802", "H 0.730 0.463 -3.187", "H 2.094 1.830 -2.185", "H -0.048 1.409 -2.232", "H 3.439 1.360 -1.513", "H -0.085 2.117 1.815", "H 2.614 2.832 -0.604"], "saddle 1": ["O 2.113 -1.550 -0.422", "Si 0.963 -1.351 0.919", "Ge 0.544 1.000 0.539", "Si -0.772 2.000 2.264", "Si -0.531 1.540 -1.526", "Si 2.622 2.191 0.470", "F -0.475 -1.263 2.198", "O -2.556 -1.310 0.750", "O -2.083 -2.081 -1.493", "O 0.358 -1.905 -2.449", "H 2.838 -0.911 -0.492", "H 0.169 -2.474 0.371", "H 1.882 -1.624 2.054", "H -0.206 1.711 3.610", "H -0.833 3.482 2.115", "H -2.172 1.495 2.234", "H 0.285 1.127 -2.700", "H -1.862 0.887 -1.639", "H -0.741 3.011 -1.623", "H 3.587 1.508 -0.437", "H 3.248 2.260 1.819", "H 2.449 3.585 -0.022", "H -1.749 -1.291 1.366", "H -2.280 -1.680 -0.348", "H -2.898 -0.401 0.705", "H -2.298 -3.028 -1.539", "H -1.128 -1.986 -1.821", "H 0.444 -1.206 -3.115", "H 1.081 -1.735 -1.786"], "intermediate 1": ["O 1.408 1.073 -0.179", "Si -0.209 1.632 -0.215", "Ge -1.004 -0.488 -1.479", "Si -3.347 -0.381 -1.975", "Si -0.863 -2.464 -0.126", "Si -0.059 -1.183 -3.571", "F 0.314 3.030 0.705", "O 1.582 -1.338 3.062", "O 1.520 2.913 3.110", "O 2.597 0.830 2.091", "H 1.577 0.270 -0.693", "H -0.664 2.493 -1.333", "H -1.148 1.243 0.868", "H -4.147 -0.079 -0.752", "H -3.649 0.701 -2.957", "H -3.907 -1.640 -2.547", "H -1.321 -3.725 -0.781", "H 0.540 -2.712 0.326", "H -1.673 -2.316 1.119", "H 1.399 -1.470 -3.445", "H -0.683 -2.411 -4.147", "H -0.191 -0.117 -4.607", "H 1.024 3.114 2.283", "H 0.677 -1.193 3.384", "H 1.488 -1.992 2.348", "H 2.126 3.661 3.240", "H 2.179 0.919 1.161", "H 2.195 -0.016 2.503", "H 2.240 1.646 2.607"], "saddle 2": ["O 1.223 1.672 -0.147", "Si -0.312 2.264 0.075", "Ge -0.480 -0.581 -1.956", "Si -2.874 -0.295 -2.100", "Si -0.579 -2.290 -0.254", "Si -0.334 -2.114 -3.812", "F -0.045 3.442 1.172", "O 1.379 -1.126 2.901", "O 1.795 2.994 3.423", "O 2.548 0.976 2.033", "H 1.218 0.949 -0.819", "H -0.859 2.924 -1.120", "H -1.219 1.308 0.728", "H -3.419 0.477 -0.940", "H -3.269 0.494 -3.309", "H -3.705 -1.539 -2.162", "H -1.631 -3.351 -0.360", "H 0.712 -3.035 -0.120", "H -0.800 -1.686 1.104", "H 1.013 -2.760 -3.897", "H -1.310 -3.250 -3.831", "H -0.519 -1.420 -5.124", "H 1.079 3.355 2.870", "H 1.932 -1.921 2.824", "H 0.588 -1.319 2.365", "H 1.373 2.768 4.268", "H 2.120 1.196 1.150", "H 2.092 0.119 2.378", "H 2.281 1.750 2.658"], "intermediate 2": ["O 0.200 -1.309 -2.001", "Si -0.298 -2.689 -1.277", "Ge -0.783 1.150 0.083", "Si -1.207 0.007 2.161", "Si -0.779 3.385 0.971", "Si -3.043 1.138 -0.740", "F 0.702 -3.032 -0.029", "O 2.476 -1.385 1.505", "O 2.841 -0.555 -2.444", "O 2.470 0.536 -0.174", "H 0.016 -0.456 -1.519", "H -0.139 -3.787 -2.242", "H -1.639 -2.559 -0.684", "H -1.542 -1.434 1.944", "H -2.308 0.544 3.020", "H 0.008 -0.002 3.035", "H 0.414 3.628 1.839", "H -1.963 3.763 1.803", "H -0.705 4.416 -0.108", "H -4.090 1.618 0.214", "H -3.474 -0.233 -1.153", "H -3.196 1.990 -1.959", "H 1.951 -0.971 -2.492", "H 2.500 -0.223 0.530", "H 2.063 -1.112 2.341", "H 3.472 -1.293 -2.419", "H 1.860 -2.034 1.118", "H 1.496 0.792 -0.232", "H 2.697 0.106 -1.091"], "saddle 3": ["O 1.294 -1.096 1.870", "Si 0.457 -2.491 1.774", "Ge -0.873 0.880 -1.081", "Si -2.488 -0.047 0.436", "Si -2.335 1.947 -2.661", "Si -0.177 -1.036 -2.361", "F 1.489 -3.742 1.919", "O 2.986 -0.104 0.034", "O 0.650 1.434 2.799", "O 1.521 2.164 0.413", "H 1.923 -0.801 1.157", "H -0.199 -2.686 0.469", "H -0.445 -2.555 2.934", "H -3.348 1.019 1.031", "H -3.420 -1.044 -0.170", "H -1.850 -0.737 1.594", "H -3.390 1.055 -3.230", "H -3.057 3.105 -2.055", "H -1.578 2.488 -3.828", "H 1.057 -1.661 -1.798", "H 0.166 -0.651 -3.763", "H -1.186 -2.132 -2.467", "H 0.834 0.481 2.637", "H 2.901 -0.502 -0.849", "H 3.927 -0.171 0.260", "H 1.188 1.675 3.569", "H 1.227 2.001 1.364", "H 0.548 1.764 -0.230", "H 2.180 1.442 0.234"], "the products' complex": ["O 1.125 -1.111 1.638", "Si 0.572 -2.635 1.698", "Ge -1.018 0.532 -1.081", "Si -2.564 -0.252 0.567", "Si -2.239 1.829 -2.681", "Si 0.113 -1.219 -2.255", "F -0.511 -2.886 0.508", "O 3.148 -0.157 0.301", "O 0.613 1.381 2.726", "O 2.453 2.403 0.943", "H 1.909 -0.822 1.068", "H 1.641 -3.626 1.469", "H -0.170 -2.819 2.957", "H -3.548 0.824 0.863", "H -3.308 -1.427 0.046", "H -1.901 -0.624 1.841", "H -3.267 0.984 -3.346", "H -2.930 2.970 -2.024", "H -1.334 2.370 -3.730", "H 1.281 -1.743 -1.506", "H 0.606 -0.689 -3.556", "H -0.825 -2.333 -2.541", "H 0.655 0.456 2.392", "H 2.959 0.808 0.434", "H 3.091 -0.304 -0.656", "H -0.293 1.674 2.550", "H 1.970 2.818 0.212", "H 0.020 1.465 -0.422", "H 1.750 2.130 1.584"], "saddle 4": ["O 1.879 0.941 0.800", "Si 1.147 -0.560 1.158", "Ge -1.009 -1.063 0.204", "Si -2.584 -1.610 1.917", "Si -1.836 0.935 -0.822", "Si -1.063 -2.767 -1.469", "F 1.921 -1.157 -0.454", "O 1.683 -0.005 -2.669", "O 1.317 3.026 2.501", "O 1.857 2.103 -1.512", "H 1.667 1.640 1.465", "H 1.949 -1.646 1.792", "H 0.527 -0.043 2.468", "H -2.767 -0.470 2.858", "H -3.921 -1.944 1.352", "H -2.131 -2.782 2.717", "H -1.162 1.177 -2.127", "H -3.301 0.873 -1.079", "H -1.582 2.116 0.047", "H -0.393 -4.008 -0.991", "H -0.355 -2.317 -2.699", "H -2.453 -3.132 -1.861", "H 1.747 -0.576 -1.830", "H 1.757 1.060 -2.215", "H 0.790 -0.136 -3.033", "H 0.424 3.353 2.304", "H 1.273 2.756 3.432", "H 1.904 1.702 -0.577", "H 2.713 2.533 -1.676"], "intermediate 3": ["O -0.529 1.832 -0.217", "Si -1.572 0.988 1.440", "Ge -0.275 -1.022 1.263", "Si 1.758 -0.760 2.496", "Si 0.269 -1.725 -0.955", "Si -1.486 -2.790 2.328", "F -2.512 0.464 2.768", "O 1.503 1.582 -3.325", "O -1.231 1.229 -2.801", "O 2.130 1.862 -0.665", "H -0.841 1.584 -1.121", "H -2.711 1.207 0.524", "H -0.958 2.141 2.134", "H 1.457 -0.551 3.938", "H 2.615 -1.970 2.376", "H 2.538 0.409 2.014", "H -0.922 -1.645 -1.843", "H 1.348 -0.899 -1.550", "H 0.728 -3.140 -0.931", "H -1.616 -2.542 3.789", "H -2.854 -2.917 1.758", "H -0.795 -4.096 2.147", "H 2.015 1.780 -1.645", "H 0.541 1.405 -3.232", "H 1.870 0.772 -3.711", "H -1.629 0.357 -2.960", "H -1.831 1.864 -3.222", "H 2.528 2.734 -0.527", "H 0.465 1.846 -0.269"], "saddle 5": ["O 0.692 1.551 -0.150", "Si 1.512 0.645 -1.357", "Ge 0.187 -1.501 -0.738", "Si 0.933 -3.263 -2.189", "Si 0.449 -2.528 1.414", "Si -2.184 -1.582 -1.094", "F 2.372 2.077 -1.759", "O -0.904 3.650 2.335", "O -1.200 0.968 1.652", "O 0.863 3.876 0.450", "H 0.002 1.172 0.457", "H 2.753 -0.089 -1.004", "H 0.927 0.531 -2.717", "H 0.249 -4.570 -1.962", "H 0.718 -2.921 -3.626", "H 2.395 -3.522 -2.035", "H 1.890 -2.705 1.758", "H -0.182 -3.876 1.540", "H -0.139 -1.695 2.506", "H -2.918 -0.680 -0.155", "H -2.795 -2.933 -0.930", "H -2.540 -1.123 -2.469", "H 0.190 3.909 1.212", "H -1.132 2.704 2.176", "H -1.726 4.143 2.189", "H -0.957 0.284 2.299", "H -2.031 0.652 1.258", "H 1.735 4.085 0.827", "H 0.843 2.741 0.111"]}, "notes_on_the_results": {"doubts": ["For saddle 2: the surface is so flat that the vibrations don't confirm it as a saddle."]}, "run_times": ["search by a learned potential (OrbMol-v2) plus a model of solvation (29 atoms): 683 s on 32 vCPUs (AMD EPYC).", "convergence of saddles, with the descents to their ends, by B3LYP-D4 in C-PCM water, in PySCF, 6 runs (29 atoms): 740 to 1,002 s each on 16 vCPUs (AMD EPYC, Intel Xeon).", "relaxation of the lowest candidates by B3LYP-D4 in C-PCM water, in PySCF, 5 runs (29 atoms): 477 to 734 s each on 16 vCPUs (AMD EPYC).", "vibrations by B3LYP-D4 in C-PCM water, in PySCF, 10 runs (29 atoms): 622 to 838 s each on 32 vCPUs (AMD EPYC, Intel Xeon).", "search by a learned potential (OrbMol-v2) plus a model of solvation, 3 runs (11 to 18 atoms): 23 to 238 s each on 16 vCPUs (AMD EPYC, Intel Xeon).", "relaxation of the lowest candidates by B3LYP-D4 in C-PCM water, in PySCF (18 atoms): 195 s on 8 vCPUs (AMD EPYC).", "vibrations by B3LYP-D4 in C-PCM water, in PySCF, 2 runs (14 to 18 atoms): 105 to 264 s each on 16 vCPUs (AMD EPYC).", "relaxation of the lowest candidates by B3LYP-D4 in C-PCM water, in PySCF, 4 runs (2 to 14 atoms): 12 to 117 s each on 4 vCPUs (AMD EPYC, Intel Xeon).", "vibrations by B3LYP-D4 in C-PCM water, in PySCF, 3 runs (2 to 11 atoms): 7 to 113 s each on 4 vCPUs (AMD EPYC).", "search by a learned potential (OrbMol-v2) plus a model of solvation, 2 runs (2 to 6 atoms): 11 to 99 s each on 4 vCPUs (AMD EPYC).", "def2-TZVPD single points in PySCF, in four functionals in SMD water, and in ωB97M-V also in C-PCM and a vacuum, 15 runs (2 to 29 atoms): 11 to 1,378 s each on 4 vCPUs (AMD EPYC, Intel Xeon)."]}